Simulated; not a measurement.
{"material": "amorphous Si₆₆Mg₃₄ oxynitride with 21% N", "family": "silicate glasses and oxynitrides", "design": {"base": "Si", "second": "Mg", "second_percent": 34, "third": null, "third_percent": 0, "fourth": null, "fourth_percent": 0, "nitrogen": 21}, "nominal_atomic_percent": {"Mg": 13.59, "N": 12.61, "O": 47.43, "Si": 26.38}, "method": "One cell of this glass, which learned potentials quenched from the melt and DFT then relaxed. One cell's values scatter about the glass's. Springs kept the hot anions from pairing. So fast a quench leaves more disorder than a real glass has, and the composition may really crystallise or unmix. VASP then calculated the cells in r²SCAN+rVV10 at one k-point, without spin. A cell counts as relaxed if no force is over 0.15 eV/Å. A learned potential proposes how the ions follow a strain or a field, and directions in which it slides are pinned. That can leave one cell's modulus a fifth too high. The moduli are Voigt's averages, an upper bound. Neighbours are counted within 1.32 times the cation's usual distance to its three nearest anions, and their means are over the cations. The mean bond length averages each kind of bond's median. The formation energy is from the elements' crystals and molecules, whose runs had their own cutoff and k-meshes, with no correction. The electrons' responses are plain r²SCAN's. The spectrum is of independent electrons on a finer mesh, with the empty bands raised by HSE06's shift. Tauc's line is fitted where α is 30,000 to 200,000 per cm, and no gap is given where it ends well below the cells' lowest transitions. The index is at 633 nm, from ε∞ in a finite field, with that spectrum's dispersion.", "check_against_measurements": {"summary": "Against measurements on dense films and bulk glasses of oxides and oxynitrides, this method's mean error, and its root-mean-square error in a change, were: density 1% low and 5% (45 cases); Young's modulus 18% low and 21% (29 cases); index 1% high and 3% (34 cases); dielectric constant κ 3% low and 37% (76 cases); Tauc gap 13% low and 23% (31 cases, and 1 with no value). Over amorphous materials of all sorts, they were 1% high and 2% for 50 bond lengths, and 1% high and 13% for 53 coordination numbers. No formation energy or thermal conductivity was compared.", "properties": {"density": {"bar": "met", "least_change_taken_as_resolved": "12%"}, "Young's modulus": {"bar": "missed, with an error in a change of 21% (23% among films), against a bar of 11% and 64% for predicting no change", "least_change_taken_as_resolved": "26%"}, "refractive index": {"bar": "missed, with an error in a change of 4.1% among films, against a bar of 3.5% and 19% for predicting no change", "least_change_taken_as_resolved": "7%"}, "dielectric constant κ": {"bar": "missed, with an error in a change of 37% (45% among films), against a bar of 15% and 90% for predicting no change", "least_change_taken_as_resolved": "57%"}, "Tauc gap": {"bar": "missed, with an error in a change of 23%, against a bar of 9% and 39% for predicting no change", "least_change_taken_as_resolved": "26%"}, "mean bond length": {"bar": "missed, with an error in a change of 2.7% among films, against a bar of 2% and 22% for predicting no change", "least_change_taken_as_resolved": "4%"}, "mean coordination number": {"bar": "missed, with an error in a change of 13% (15% among films), against a bar of 10% and 69% for predicting no change", "least_change_taken_as_resolved": "17%"}}}, "atoms_in_the_cell": {"Mg": 13, "N": 12, "O": 45, "Si": 25}, "density_g_per_cm3": 2.731, "youngs_modulus_gpa": 111.475, "mean_coordination": 4.263, "mean_bond_length_angstrom": 1.808, "formation_energy_ev_per_atom": -2.541, "static_dielectric_constant": 6.887, "refractive_index": 1.656, "tauc_gap_ev": 5.646, "bulk_modulus_gpa": 79.452, "shear_modulus_gpa": 44.021, "electronic_dielectric_constant": 2.695, "hse06_gap_between_levels_at_gamma_ev": 5.119, "failures": [], "structure_from_the_learned_potential": {"cubic_cell_side_angstrom": 10.52, "positions_angstrom": {"Mg": [[6.712, 5.072, 3.413], [0.129, 1.167, 7.326], [9.511, 8.914, 6.57], [0.696, 6.851, 3.288], [5.541, 9.969, 8.53], [8.921, 2.48, 1.447], [3.916, 5.114, 9.89], [10.035, 0.805, 4.01], [7.93, 8.266, 3.678], [2.551, 9.729, 3.594], [2.514, 0.515, 9.336], [2.65, 7.711, 0.419], [1.071, 4.171, 1.235]], "N": [[3.35, 6.939, 5.971], [1.413, 4.272, 7.289], [7.689, 4.164, 1.715], [7.378, 9.546, 7.118], [3.958, 0.66, 7.789], [5.346, 0.256, 2.516], [1.032, 7.516, 7.205], [1.873, 1.631, 6.136], [7.224, 6.614, 6.493], [10.201, 4.983, 2.679], [3.062, 4.123, 5.101], [5.232, 10.321, 0.033]], "O": [[2.696, 0.782, 0.848], [3.262, 9.036, 1.878], [9.217, 6.022, 0.415], [3.402, 6.84, 8.92], [2.755, 3.892, 2.021], [1.74, 4.523, 9.954], [7.93, 0.566, 1.062], [0.377, 3.392, 4.949], [3.719, 6.168, 1.041], [9.041, 9.814, 3.052], [5.115, 2.464, 3.881], [4.808, 4.897, 3.307], [1.287, 0.623, 3.103], [10.36, 7.662, 9.383], [2.501, 9.538, 6.474], [2.643, 6.217, 3.366], [9.139, 2.472, 3.442], [6.061, 2.309, 0.894], [0.036, 10.451, 0.907], [5.761, 4.628, 10.147], [8.611, 4.837, 4.795], [4.786, 2.775, 6.349], [8.795, 8.548, 0.758], [6.004, 4.61, 5.288], [8.262, 1.672, 7.41], [3.542, 3.223, 8.718], [1.077, 5.875, 5.271], [9.251, 7.541, 5.082], [4.001, 0.252, 4.871], [1.199, 1.99, 8.859], [1.461, 8.383, 4.464], [9.336, 0.25, 5.727], [7.882, 6.57, 2.734], [0.734, 7.48, 1.362], [0.38, 2.364, 1.215], [4.994, 5.485, 7.53], [0.067, 9.852, 7.939], [5.211, 8.173, 7.401], [7.303, 4.108, 7.519], [2.071, 9.114, 9.507], [6.712, 0.831, 5.107], [5.99, 2.026, 8.552], [9.635, 5.691, 7.02], [7.989, 3.039, 9.845], [6.36, 8.494, 4.779]], "Si": [[8.74, 5.472, 1.865], [4.692, 3.662, 4.87], [4.095, 10.28, 1.312], [2.711, 5.748, 4.921], [1.853, 3.48, 8.761], [0.713, 5.809, 6.912], [6.243, 0.732, 1.083], [0.869, 8.599, 8.571], [1.16, 0.995, 1.533], [3.55, 5.213, 2.319], [6.538, 8.246, 6.338], [9.964, 7.45, 0.387], [9.745, 3.902, 3.934], [3.114, 0.513, 6.315], [7.795, 0.456, 6.291], [9.109, 9.955, 1.455], [2.048, 8.099, 5.945], [6.752, 3.703, 0.388], [1.745, 3.272, 5.835], [4.148, 6.885, 7.525], [5.369, 0.89, 4.125], [4.538, 2.251, 7.839], [7.429, 2.746, 8.346], [8.71, 6.173, 5.776], [6.375, 5.18, 6.778]]}}, "structure_relaxed_by_dft": {"cubic_cell_side_angstrom": 10.504, "positions_angstrom": {"Mg": [[6.708, 5.065, 3.422], [0.124, 1.161, 7.324], [9.501, 8.897, 6.568], [0.673, 6.84, 3.308], [5.531, 9.938, 8.51], [8.902, 2.483, 1.438], [3.899, 5.105, 9.873], [10.025, 0.798, 4.006], [7.9, 8.27, 3.673], [2.544, 9.708, 3.579], [2.522, 0.517, 9.319], [2.639, 7.704, 0.428], [1.07, 4.176, 1.236]], "N": [[3.346, 6.928, 5.955], [1.408, 4.259, 7.28], [7.663, 4.165, 1.724], [7.365, 9.538, 7.12], [3.962, 0.655, 7.77], [5.355, 0.252, 2.51], [1.027, 7.509, 7.185], [1.859, 1.617, 6.117], [7.207, 6.612, 6.485], [10.181, 4.968, 2.682], [3.051, 4.109, 5.082], [5.225, 10.299, 0.027]], "O": [[2.702, 0.783, 0.844], [3.266, 9.016, 1.878], [9.198, 6.0, 0.413], [3.367, 6.825, 8.902], [2.76, 3.881, 2.006], [1.736, 4.526, 9.943], [7.925, 0.567, 1.045], [0.358, 3.382, 4.959], [3.712, 6.165, 1.03], [9.03, 9.795, 3.033], [5.127, 2.465, 3.871], [4.804, 4.903, 3.302], [1.286, 0.622, 3.094], [10.391, 7.617, 9.375], [2.5, 9.524, 6.468], [2.625, 6.203, 3.351], [9.117, 2.456, 3.432], [6.051, 2.308, 0.887], [0.047, 10.436, 0.895], [5.748, 4.626, 10.119], [8.586, 4.826, 4.79], [4.777, 2.77, 6.339], [8.786, 8.539, 0.715], [5.989, 4.61, 5.287], [8.266, 1.673, 7.404], [3.536, 3.218, 8.71], [1.072, 5.868, 5.262], [9.232, 7.541, 5.079], [4.0, 0.257, 4.855], [1.196, 1.981, 8.853], [1.451, 8.375, 4.451], [9.334, 0.245, 5.724], [7.877, 6.573, 2.739], [0.724, 7.457, 1.381], [0.38, 2.37, 1.207], [4.977, 5.473, 7.528], [0.064, 9.834, 7.942], [5.198, 8.157, 7.402], [7.298, 4.108, 7.515], [2.086, 9.105, 9.499], [6.715, 0.838, 5.1], [5.99, 2.036, 8.545], [9.615, 5.681, 7.015], [7.99, 3.042, 9.844], [6.33, 8.5, 4.778]], "Si": [[8.724, 5.466, 1.872], [4.683, 3.658, 4.86], [4.1, 10.26, 1.311], [2.705, 5.737, 4.908], [1.845, 3.474, 8.752], [0.709, 5.796, 6.91], [6.236, 0.73, 1.067], [0.885, 8.584, 8.558], [1.165, 1.003, 1.525], [3.545, 5.21, 2.31], [6.525, 8.24, 6.338], [9.951, 7.425, 0.384], [9.722, 3.887, 3.933], [3.113, 0.515, 6.3], [7.791, 0.455, 6.286], [9.1, 9.938, 1.433], [2.045, 8.09, 5.928], [6.736, 3.709, 0.394], [1.736, 3.259, 5.825], [4.13, 6.873, 7.512], [5.374, 0.888, 4.114], [4.536, 2.245, 7.831], [7.433, 2.746, 8.342], [8.693, 6.167, 5.77], [6.362, 5.178, 6.779]]}}, "run_times": ["melt and quench on the learned potential PET-MAD-S 1.6 (with VASP's single points, to correct its pressure), 6 runs (95 to 98 atoms): 4,738 to 7,248 s each on 4 vCPUs (AMD EPYC).", "r²SCAN+rVV10 relaxation in VASP, 6 runs (95 to 98 atoms): 238 to 445 s each on 16 vCPUs (AMD EPYC).", "r²SCAN response to a field in VASP, 4 runs (95 to 98 atoms): 429 to 1,018 s each on 16 vCPUs (AMD EPYC, Intel Xeon).", "r²SCAN+rVV10 force constants in VASP, 4 runs (95 to 98 atoms): 399 to 556 s each on 16 vCPUs (AMD EPYC, Intel Xeon).", "r²SCAN+rVV10 elastic constants in VASP, 6 runs (95 to 98 atoms): 574 to 1,070 s each on 16 vCPUs (AMD EPYC, Intel Xeon).", "HSE06 levels in VASP, 4 runs (95 to 98 atoms): 98 to 188 s each on 16 vCPUs (AMD EPYC).", "r²SCAN optical spectrum in VASP, 4 runs (95 to 98 atoms): 464 to 480 s each on 16 vCPUs (AMD EPYC)."]}